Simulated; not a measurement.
{"property": "core-level binding energies and their shifts (XPS)", "surface": "bare RuAl(110)", "species": "HCl (hydrogen chloride), after a reaction on the surface. It is split into Cl (bonded to the surface's Al and Ru) and H (bonded to the surface's Ru). Within the adsorbate 1 Cl–H bond opened.", "structure_from": "r²SCAN+rVV10 in our DFT code relaxed it, after a search with a learned potential. That search was for the whole adsorbate and met this product on the way, so other products may lie lower, and the barrier to it wasn't calculated. In that functional it lies at -2.37 eV from the clean slab and the free adsorbate.", "series": ["Core levels of the products of the adsorption of the hydrides of Si, P, S and Cl on bare RuAl(110), changing the element", "Core levels of the products of the adsorption of the hydrogen halides on bare RuAl(110), changing the halogen", "Core levels of the products of the adsorption of chlorinating gases on bare RuAl(110), changing the gas", "Core levels of the products of the adsorption of HCl on bare silicides and aluminides, changing the compound"], "slab": "The slab was cut from the bulk crystal, with 4 atomic layers. The lowest 2 are held at the bulk's places. Here its cell has 32 Ru, 32 Al, Cl and H in all, on 1.00 nm², which makes 1.00 of the added species per nm².", "definition": "A binding energy is the energy that takes one electron out of that atom's core shell, with the other electrons relaxed and the nuclei held, as in the main line of an X-ray photoelectron spectrum (XPS). It counts from the Fermi level. For a shift from a gas, the clean face's work function is added. A shift is this line less the other, so that a positive one is a higher binding energy. Its initial-state part is the change in the depth of the shell's Kohn–Sham level without a hole, and its final-state part is the rest, which is negative where the hole is better screened. Satellites, multiplets and vibrations are left out.", "method": "Plane-wave PAW DFT in VASP 6.6.1, in r²SCAN, RPBE and PBEsol, all on that one structure, with a cutoff of 450 eV, real-space projectors, Gaussian smearing of 0.15 eV, a Γ-centred 3×3 mesh, and the Coulomb kernel cut off across the vacuum. The PAW files are Ru, Al_GW, Cl_GW and H. Each energy is the difference of two self-consistent total energies, with and without the hole (ΔSCF). The hole is spherical and has no spin, and the rest of the core is frozen. The runs have no spin. The electron goes to the Fermi level. Our own classical correction, for a charge and its mirror image with the calculated dipole, takes out the repulsion of the hole's periodic images. Charges are Bader's, from critic2, and count the hole's own. They're only a rough guide to a shift, since a hole makes its atom's basin swell, and the border between two atoms of one element moves easily. So a species' gain of Bader electrons overstates what the hole draws from the slab, most of all where its atom is bonded to the surface. A bond here is a distance within about 0.4 Å of the sum of two covalent radii.", "scale": "The calculation gives only differences, so each functional is made to match one measured line of each element, which no shift depends on: Cl 2p3/2 at 207.39 eV in HCl gas (as given by Beach, 1985); Ru 3d5/2 at 280 eV from the Fermi level in ruthenium (as given by the X-Ray Data Booklet); Al 2p3/2 at 72.7 eV from the Fermi level in aluminium (as given by Preobrajenski et al., 2021).", "known_errors": "Our lab check was on faces of metals, clean and with atoms or small molecules. r²SCAN missed 19 measured shifts of the substrate's own top atoms by 0.07 eV on average, or 20% of their mean size (RPBE by 0.06 eV and PBEsol by 0.06 eV), and by 0.1 at most, and had the right sign in 15 of the 15 of 0.2 eV or more. It missed 34 binding energies by 0.20 eV on average, or 0.05% (RPBE by 0.26 eV and PBEsol by 0.27 eV), and by 0.7 at most. In a change of those from one species or surface to another it missed by 0.29 eV, or 23% of the changes' mean size. That met our own marks. It had no case like this one, with such a species on this sort of substrate, so these values' errors may be larger. The scale of Ru and Al is set in a metallic crystal, and carries over to other materials less well. On such scales r²SCAN's binding energies of gases were off from measurements by -0.1 to +0.1 eV for Sn, -1.2 to -0.3 eV for Ti, -1.1 to -0.3 eV for Cr, +0.3 to +0.4 eV for Fe and +0.2 to +0.9 eV for Co (at most 0.3%), and no other element was tested. A distance between such a line and another element's has that error too, and shifts between like compounds should be surer. On the molecules by which we chose the PAW files, r²SCAN's shifts differed on average from those of all-electron PySCF, whose whole core relaxes, by 0.09 eV for Cl (3%; 7 molecules; 0.03 eV in the final-state part alone), 0.34 eV for Ru (5%; 3 molecules; 0.07 eV in the final-state part alone) and 0.15 eV for Al (6%; 6 molecules; 0.09 eV in the final-state part alone). In tests on Al, Cu or Ru, a line moved by 0.02 eV on average and 0.07 at most with the holes twice as far apart, at the same coverage (6 holes, in PBEsol); by 0.01 eV on average and 0.02 at most with a finer k-mesh (6 holes, in PBEsol); by 0.04 eV on average and 0.14 at most with a cutoff of 600 eV and exact projectors (6 holes, in r²SCAN). At the top of a tall species the holes' distance moved one by 0.11 eV. No thicker slab of a metal was tested. No shift of a surface species from a free molecule was checked against measurements, and such a one also has the error of the face's vacuum level. The lines are for this coverage, and include the field of the species in the other cells. In three PBEsol tests outside metals, a quarter of the coverage moved a line by 0.14 to 0.37 eV, or 14 to 27% of the species' change to the vacuum level. A line also depends on its structure: bonds 0.02 Å shorter moved one molecule's Hf 4f by 0.22 eV.", "substrate": {"about": "Its own lines are of a hole in a supercell of 128 atoms of the bulk crystal, at the slab's calculated lattice. The scales' crystals have lattices of their own, so even a pure metal's line can differ a little from the one that sets its scale.", "binding_energy_eV": {"Ru 3d5/2": {"r²SCAN": 278.67, "RPBE": 278.71, "PBEsol": 278.68}, "Al 2p3/2": {"r²SCAN": 71.62, "RPBE": 71.71, "PBEsol": 71.67}}, "clean_face's_work_function_eV": {"r²SCAN": 4.75, "RPBE": 4.58, "PBEsol": 4.8}, "work_function_with_the_species_in_r²SCAN_eV": 4.83}, "lines": [{"line": "Cl 2p3/2", "atom": "Cl1", "which_is": "Cl, bonded to Al and 2 Ru of the surface", "atoms_like_it_with_itself": 1, "bond_lengths_ang": {"surface Al": [2.42], "surface Ru": [2.48, 2.5]}, "height_over_the_clean_face's_outermost_heavy_atom_ang": 1.9, "binding_energy_eV": {"r²SCAN": 198.79, "RPBE": 198.84, "PBEsol": 198.9}, "shifts": [{"from": "free HCl's Cl bonded to H", "eV": {"r²SCAN": -3.85, "RPBE": -3.97, "PBEsol": -3.7}, "initial-state_part_in_r²SCAN_eV": 0.53, "final-state_part_in_r²SCAN_eV": -4.38}], "in_r²SCAN": {"bader_charge_without_and_with_the_hole_e": [-0.64, -0.11], "species'_gain_of_bader_electrons_with_the_hole": 0.48, "correction_for_the_hole's_images_already_included_eV": -0.01}}, {"line": "Ru 3d5/2", "atom": "Ru2", "which_is": "surface Ru bonded to H, 6 Al and 4 Ru, and to Cl of the species", "atoms_like_it_with_itself": 1, "bond_lengths_ang": {"H": [1.78], "Al": [2.55, 2.59, 2.62, 2.64, 2.67, 2.68], "Ru": [2.9, 3.01, 3.04, 3.07], "species Cl": [2.5]}, "height_over_the_clean_face's_outermost_heavy_atom_ang": 0.1, "binding_energy_eV": {"r²SCAN": 278.79, "RPBE": 278.82, "PBEsol": 278.8}, "shifts": [{"from": "the substrate's own line", "eV": {"r²SCAN": 0.13, "RPBE": 0.12, "PBEsol": 0.12}, "initial-state_part_in_r²SCAN_eV": 0.24, "final-state_part_in_r²SCAN_eV": -0.11}], "in_r²SCAN": {"bader_charge_without_and_with_the_hole_e": [-1.32, -1.23], "correction_for_the_hole's_images_already_included_eV": 0.0}}, {"line": "Al 2p3/2", "atom": "Al3", "which_is": "surface Al bonded to 6 Ru and 3 Al, and to Cl of the species", "atoms_like_it_with_itself": 1, "bond_lengths_ang": {"Ru": [2.54, 2.54, 2.56, 2.56, 2.67, 2.68], "Al": [2.9, 2.96, 2.97], "species Cl": [2.42]}, "height_over_the_clean_face's_outermost_heavy_atom_ang": 0.0, "binding_energy_eV": {"r²SCAN": 72.29, "RPBE": 72.35, "PBEsol": 72.33}, "shifts": [{"from": "the substrate's own line", "eV": {"r²SCAN": 0.67, "RPBE": 0.64, "PBEsol": 0.66}, "initial-state_part_in_r²SCAN_eV": 0.81, "final-state_part_in_r²SCAN_eV": -0.14}], "in_r²SCAN": {"bader_charge_without_and_with_the_hole_e": [1.88, 0.55], "correction_for_the_hole's_images_already_included_eV": 0.0}}, {"line": "Ru 3d5/2", "atom": "Ru4", "which_is": "surface Ru bonded to H, 6 Al and 4 Ru", "atoms_like_it_with_itself": 1, "bond_lengths_ang": {"H": [1.83], "Al": [2.56, 2.58, 2.58, 2.59, 2.6, 2.61], "Ru": [2.98, 3.0, 3.01, 3.01]}, "height_over_the_clean_face's_outermost_heavy_atom_ang": 0.0, "binding_energy_eV": {"r²SCAN": 278.6, "RPBE": 278.64, "PBEsol": 278.62}, "shifts": [{"from": "the substrate's own line", "eV": {"r²SCAN": -0.07, "RPBE": -0.07, "PBEsol": -0.07}, "initial-state_part_in_r²SCAN_eV": 0.04, "final-state_part_in_r²SCAN_eV": -0.11}], "in_r²SCAN": {"bader_charge_without_and_with_the_hole_e": [-1.62, -1.48], "correction_for_the_hole's_images_already_included_eV": 0.0}}, {"line": "Ru 3d5/2", "atom": "Ru5", "which_is": "surface Ru bonded to 6 Al and 4 Ru, and to Cl of the species", "atoms_like_it_with_itself": 1, "bond_lengths_ang": {"Al": [2.53, 2.57, 2.58, 2.61, 2.64, 2.67], "Ru": [2.9, 3.0, 3.03, 3.03], "species Cl": [2.48]}, "height_over_the_clean_face's_outermost_heavy_atom_ang": 0.1, "binding_energy_eV": {"r²SCAN": 278.67, "RPBE": 278.7, "PBEsol": 278.69}, "shifts": [{"from": "the substrate's own line", "eV": {"r²SCAN": 0.0, "RPBE": -0.01, "PBEsol": 0.01}, "initial-state_part_in_r²SCAN_eV": 0.13, "final-state_part_in_r²SCAN_eV": -0.13}], "in_r²SCAN": {"bader_charge_without_and_with_the_hole_e": [-1.54, -1.4], "correction_for_the_hole's_images_already_included_eV": 0.0}}], "agreement_of_the_functionals": {"shifts_whose_sign_they_agree_on": 3, "shifts_whose_sign_they_disagree_on": 0, "other_shifts_within_0.1_eV_of_zero_in_one_or_more": 2, "their_mean_span": "0.07 eV, or 7% of the shifts' mean size"}, "clean_face's_top_atoms'_binding_energies_in_r²SCAN_eV": ["Ru bonded to 6 Al and 4 Ru, 0.0 Å deep: 278.53", "Al bonded to 6 Ru and 4 Al, 0.0 Å deep: 71.71", "Al bonded to 8 Ru and 6 Al, 2.1 Å deep: 71.68", "Ru bonded to 8 Al and 6 Ru, 2.1 Å deep: 278.81"], "structure": {"about": "In Å, with z along the outward normal. The atoms with lines are numbered, and the rest of the species and the slab's nearest atoms follow.", "cell_ang": [[11.907, 0.0, 0.0], [-5.954, 8.42, 0.0], [0.0, 0.0, 19.0]], "atoms": ["Cl1 0.00 0.00 0.00", "Ru2 -1.51 -0.82 -1.82", "Al3 -0.06 1.43 -1.95", "Ru4 -4.52 -0.78 -1.90", "Ru5 1.39 -0.82 -1.88", "H -3.00 -0.42 -0.94", "Al 2.89 -2.85 -1.96", "Ru -1.56 3.48 -1.96", "Ru 1.45 3.47 -1.96", "Al -3.01 -2.87 -1.97", "Ru -1.54 1.32 -4.03", "Ru 1.43 1.32 -4.04", "Al -6.01 -2.86 -1.96", "Al -0.06 -0.79 -4.01", "Al -6.01 1.32 -1.94", "Al -0.06 -2.95 -1.99", "Al -3.03 -0.78 -4.02", "Al -3.02 1.34 -1.97", "Al -6.00 -0.78 -4.04", "Al 2.90 1.31 -1.95", "Al 2.91 -0.78 -4.04", "Al -0.06 3.43 -4.05", "Ru -7.50 -0.78 -1.97", "Ru -4.52 1.32 -4.04", "Ru 1.44 -2.89 -4.05", "Ru -4.52 -2.89 -4.05", "Ru -1.55 -2.88 -4.05"]}, "run_times": ["the ground state of a slab in VASP, in PBEsol and then RPBE and then r²SCAN (66 atoms): 763 s on 16 vCPUs (Intel Xeon).", "a core hole of a slab in VASP, in PBEsol and then RPBE and then r²SCAN, 5 runs (66 atoms): 699 to 1,743 s each on 16 vCPUs (AMD EPYC, Intel Xeon)."]}